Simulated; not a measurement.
{"step": "CH3C(O)CHC(CH2)O* → CH3CCHC(CH2)O* + O*", "covered_by": "Si*, 18 in the cell, or 15.4 a nm²", "face": "CoSi(100)", "about": "Part of a network of reactions for the thermal atomic layer deposition of CoSi on itself. The slab was cut from the crystal at rev-vdW-DF2's lattice (a = 4.419 Å), and is 7.5 Å thick, with its lowest 50% of atoms held and Co and Si outermost. In rev-vdW-DF2 it had the lowest surface energy, by only 1 to 3%, of 29 endings of 6 low-index faces that aren't polar, each in its smallest cell, at chemical potentials midway between those of the film's equilibria with its two neighbouring solids. In rev-vdW-DF2's tests of this slab with Cl, CO and an adatom, a finer k-mesh than the energies' moved an energy of adsorption by up to 0.008 eV (0.5%), a wider cell (where the site was the same) by 0.005 eV (0.3%), and more held layers by 0.01 eV (0.7%), where the percentages are of those energies' mean size. The clean slab has no moment in rev-vdW-DF2, but r²SCAN+rVV10 has a magnetic state that is 20 meV an atom lower, which isn't used.", "method": "Plane-wave PAW DFT in our DFT code. rev-vdW-DF2 made the structures and vibrations, from starts that learned potentials proposed, and r²SCAN+rVV10, optB88-vdW and RPBE are single points on those structures. optB88-vdW is close kin to rev-vdW-DF2, so their agreement shows little. RPBE has no dispersion, so it binds large fragments too weakly, to the slab and to each other. A star marks what is adsorbed. Energies are electronic, with no zero-point energy unless they say so. PET-MAD ran with D3 dispersion. The slab is Co48Si48, with its lowest 48 atoms held, in a cell of 1.17 nm² by 27.5 Å, with a dipole correction. Its k-mesh is 2×2 shifted for structures and 3×3 for energies, which are extrapolated from a Gaussian smearing of 0.2 eV. Each energy had a search for lower electronic states. rev-vdW-DF2's also tested for a magnet, and the other methods have spin only where it found one. In a bond or a structure the slab's atoms are marked (s) and the layer's (l), and z is from the slab's highest atom under the layer alone. Atoms count as bonded within 1.22 times the sum of their covalent radii plus 0.1 Å, and hollows of different stacking aren't told apart. Wavenumbers are with the slab held still, so by the reduced mass the stretch of a bond to one of its atoms is too low, by up to about half where that atom is much the lighter. The layer is held still too, so the stretch of a heavy atom's bond to one of its light atoms can be several times too low. The layer serves as the surface. Its atoms stay near their places in the lowest arrangement found in which all touch the slab, and none of the slab's moves by over about 1.8 Å. Each energy is taken against that layer alone. Whatever the equation names is added to the whole layer. Whether such a layer would form, or last at a process's temperature, isn't tested here. Each reactant and product is at its lowest found, in a cell of its own with the whole layer.", "the_layer_alone_in_rev-vdW-DF2": {"copies_by_their_bonds": {"Si to 1 Co and 1 Si": 10, "Si to 1 Co and 2 Si": 2, "Si to 2 Co and 2 Si": 2, "Si to 2 Co and 3 Si": 2, "Si to 2 Co and 1 Si": 1, "Si to 1 Co": 1}, "contacts_of_bonding_length_between_copies": {"Si–Si": 27}}, "search": "The learned potential PET-MAD began 18 scans and 40 guesses with the bonds half made, and refined the lowest. DFT tried 1 of its lowest paths, and a lower one may exist. Moves between sites are taken to be faster than the step.", "known_errors": ["Against 15 barriers of small molecules on Ru, Rh, Ir and NiAl, derived from measurements (three are those of functionals that match molecular beams, one of them RPBE), the mean absolute error was 0.41 eV (46% of the mean size) in rev-vdW-DF2, 0.50 (55%) in r²SCAN+rVV10, 0.35 (39%) in optB88-vdW and 0.16 (18%) in RPBE. On average rev-vdW-DF2 put the 7 from the gas 0.56 eV (77%) too low, the 5 splittings on the surface 0.29 eV (31%) too low and the 3 recombinations 0.28 eV (22%) too high. In rev-vdW-DF2, 29 differences between them of over 0.2 eV (0.87 on average) were 58% off, and 86% had the right sign. So rev-vdW-DF2 missed our pass mark (0.2 eV and 25%, with differences under 50% off and 85% right in sign). RPBE met it. Trends between faces are barely tested. No measured case had a halogen, a precursor or a large ligand, or was on Mo or a silicide.", "That check is of clean faces. Among spectators only two values were checked, water's binding among O on Ru and CO's barrier to burning among O on Rh (with 0.44 of a layer, against the measured 0.5), and the mean absolute error was 0.18 eV (20% of the mean size) in rev-vdW-DF2, 0.33 (37%) in r²SCAN+rVV10, 0.18 (21%) in optB88-vdW and 0.27 (30%) in RPBE. These are too few for a pass.", "A lower arrangement may exist. A fragment that is no step's reactant has seldom had such a start.", "Of 161 random states and tops on covered faces, a search twice as long from another seed found one lower by over 0.1 eV for 29 (18%), by 1.12 eV at most, and only a higher one for 25. It found one for 1 of the 2 that had none.", "In 14 random cases with no spin in the narrower cells, VASP's r²SCAN+rVV10 gave the saddles' heights over their two ends within 0.008 eV of this program's on average (1.0% of their mean size), and 0.04 eV at worst."], "outcome": "The top is a saddle that was converged on DFT's forces, with a negative curvature along its mode. DFT relaxations from its two sides gave the structures before and after it. Those could stop at 0.05 eV/Å, so either may be a shelf and no true minimum.", "top_above_the_reactants_eV": {"covered": {"rev-vdW-DF2": 0.43, "r²SCAN+rVV10": 0.29, "optB88-vdW": 0.37, "RPBE": 0.75, "range": "0.46 eV, 100% of their mean size (0.14 eV without RPBE)"}, "clean": {"rev-vdW-DF2": 1.34, "r²SCAN+rVV10": 1.43, "optB88-vdW": 1.38, "RPBE": 1.45}}, "top_above_the_products_eV": {"covered": {"rev-vdW-DF2": 1.6, "r²SCAN+rVV10": 1.54, "optB88-vdW": 1.58, "RPBE": 1.87, "range": "0.33 eV, 20% of their mean size (0.06 eV without RPBE)"}, "clean": {"rev-vdW-DF2": 1.3, "r²SCAN+rVV10": 1.34, "optB88-vdW": 1.34, "RPBE": 1.18}}, "reaction_energy_eV": {"covered": {"rev-vdW-DF2": -1.17, "r²SCAN+rVV10": -1.25, "optB88-vdW": -1.2, "RPBE": -1.13, "range": "0.12 eV, 10% of their mean size (0.08 eV without RPBE)", "signs": "agree"}, "clean": {"rev-vdW-DF2": 0.04, "r²SCAN+rVV10": 0.09, "optB88-vdW": 0.05, "RPBE": 0.27}}, "rise_of_the_top_from_the_clean_face_eV": {"rev-vdW-DF2": -0.93, "r²SCAN+rVV10": -1.05, "optB88-vdW": -1.03, "RPBE": -0.78, "range": "0.27 eV, 28% of their mean size (0.12 eV without RPBE)", "signs": "agree"}, "rates": {"about": "By transition-state theory, at kT/h over the highest in free energy of the top and the two sides, with no tunnelling, diffusion or count of equivalent paths. Where two fragments meet, a constant is per site, and is to be multiplied by both coverages. The adsorbate's atoms vibrate harmonically on a rigid slab, with imaginary modes and those under 50 cm⁻¹ raised to that, which understates the entropy of what is loosely bound. They leave out the layer's own vibrations and the entropy of its arrangements.", "°C": [200, 300, 400], "forward": {"rev-vdW-DF2_zero_point_change_to_the_top_eV": -0.09, "rev-vdW-DF2_prefactor_over_the_top_at_300_°C_per_s": "6.3e+12", "log10_rate_constant_per_s": {"rev-vdW-DF2": [9.1, 9.8, 10.3], "r²SCAN+rVV10": [10.5, 11.0, 11.3], "optB88-vdW": [9.7, 10.3, 10.7], "RPBE": [5.7, 7.0, 7.9], "range": [4.8, 4.0, 3.4], "range_without_RPBE": [1.4, 1.2, 1.0]}}, "backward": {"rev-vdW-DF2_zero_point_change_to_the_top_eV": -0.04, "rev-vdW-DF2_prefactor_over_the_top_at_300_°C_per_s": "5.8e+12", "log10_rate_constant_per_s": {"rev-vdW-DF2": [-3.9, -0.9, 1.1], "r²SCAN+rVV10": [-3.3, -0.5, 1.5], "optB88-vdW": [-3.7, -0.8, 1.3], "RPBE": [-6.8, -3.4, -0.9], "range": [3.5, 2.9, 2.4], "range_without_RPBE": [0.6, 0.4, 0.4]}}}, "in_rev-vdW-DF2": {"apart": {"CH3C(O)CHC(CH2)O*": "C to 1 Si (×2); O to 1 Si (×2)", "CH3CCHC(CH2)O*": "C to 1 Si; O to 1 Si; C to 2 Si", "O*": "O to 2 Si"}, "along_the_path": {"before": {"eV_against_the_top_on_the_structures_mesh": -0.14, "parting_C8–O13_Å": 1.55, "bonded": "C to 1 Si (×3); O to 1 Si; O to 2 Si"}, "top": {"eV_against_the_top_on_the_structures_mesh": 0.0, "parting_C8–O13_Å": 1.91, "bonded": "C to 1 Si (×3); O to 1 Si; O to 2 Si"}, "after": {"eV_against_the_top_on_the_structures_mesh": -0.44, "parting_C8–O13_Å": 2.77, "bonded": "C to 1 Si (×3); O to 1 Si; O to 2 Si"}}, "at_the_top": {"bonds_to_the_slab_Å": {"C1–Si(l)": [2.08], "O5–Si(l)": [1.74], "C6–Si(l)": [2.13], "C8–Si(l)": [1.91], "O13–Si(l)": [1.74, 1.78]}, "own_bonds_Å": {"C1–C4": 1.43, "C4–O5": 1.34, "C4–C6": 1.45, "C6–C8": 1.49, "C8–C9": 1.5}, "bader_charge_e": -3.18, "bader_charges_e": {"C1": -0.41, "C4": 0.58, "O5": -1.33, "C6": -0.39, "C8": -0.45, "C9": 0.03, "O13": -1.46}, "work_function_eV": {"the_layer_alone": 4.58, "with_it": 3.88}, "wavenumbers_cm-1": "345i 161 172 181 222 235 262 297 308 334 383 476 483 541 584 645 714 742 785 867 930 943 947 998 1093 1128 1198 1286 1338 1340 1403 1422 1427 2914 2934 2976 3005 3011 3090", "structure_Å": "C1 0.00 0.00 4.33; H2 0.03 -0.97 4.84; H3 -0.84 0.64 4.63; C4 1.26 0.65 4.16; O5 2.35 -0.13 4.12; C6 1.31 1.98 3.58; H7 0.56 2.67 4.03; C8 2.60 2.70 3.38; C9 3.40 3.00 4.61; H10 3.50 2.13 5.27; H11 2.86 3.79 5.16; H12 4.40 3.40 4.36; O13 3.73 1.37 2.61; Si(l) -0.29 -0.40 2.31; Si(l) 3.22 -0.29 2.62; Si(l) 0.39 1.80 1.67; Si(l) 2.58 3.79 1.82; Si(l) 4.87 1.58 1.26"}}, "doubts": ["Some of these results are doubtful; see the notes after them."], "notes_on_the_results": {"doubts": ["CH3C(O)CHC(CH2)O* moves an atom of the slab or the layer by 1.04 Å, so it doesn't simply lie on the face as that was cut.", "In rev-vdW-DF2 1 of 5 starts of CH3C(O)CHC(CH2)O* didn't stay as they were. The lowest of those moved an atom of the surface by 1.7 Å, 0.01 eV below the given state, which may be short-lived.", "CH3CCHC(CH2)O* moves an atom of the slab or the layer by 0.81 Å, so it doesn't simply lie on the face as that was cut.", "The top moves an atom of the slab or the layer by 1.33 Å, so it doesn't simply lie on the face as that was cut."]}, "run_times": ["a search for a fragment's layers with the learned potential PET-MAD (120 atoms): 4,148 s on 16 vCPUs (AMD EPYC).", "anneals by molecular dynamics, and relaxations with a learned potential, and not DFT (114 atoms): 152 s on one shared H100.", "relaxations with a learned potential, and not DFT (114 atoms): 2 s on one shared H100.", "rev-vdW-DF2 relaxation of a slab in our DFT code, 5 runs (114 atoms): 94 to 194 s each on 16 vCPUs (AMD EPYC).", "rev-vdW-DF2 single point on a slab in our DFT code, with a search for lower electronic states, 4 runs (114 to 127 atoms): 37 to 1,071 s each on 16 vCPUs (AMD EPYC, Intel Xeon).", "a search for a fragment's poses with the learned potential PET-MAD (127 atoms): 1,090 s on 16 vCPUs (Intel Xeon).", "a search for a step's saddles with the learned potential PET-MAD (127 atoms): 2,036 s on 16 vCPUs (AMD EPYC).", "rev-vdW-DF2 search for a saddle and its ends in our DFT code, with the learned potential PET-MAD choosing the steps (127 atoms): 444 s on 16 vCPUs (AMD EPYC).", "r²SCAN+rVV10 single point on a slab in our DFT code, with a search for lower electronic states, 2 runs (114 to 127 atoms): 199 to 432 s each on 16 vCPUs (AMD EPYC, Intel Xeon).", "optB88-vdW single point on a slab in our DFT code, with a search for lower electronic states, 2 runs (114 to 127 atoms): 88 to 168 s each on 16 vCPUs (Intel Xeon).", "RPBE single point on a slab in our DFT code, with a search for lower electronic states, 2 runs (114 to 127 atoms): 49 to 54 s each on 16 vCPUs (AMD EPYC).", "rev-vdW-DF2 force constants of an adsorbate by finite differences in our DFT code, 3 runs (127 atoms): 876 to 1,167 s each on 16 vCPUs (Intel Xeon)."]}